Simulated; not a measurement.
{"formula": "BeCr2O4", "space_group": "Pnma", "property": "lattice thermal conductivity", "of": {"temperature_K": 600}, "method": {"name": "the phonons' Boltzmann equation with three-phonon, four-phonon and isotope scattering but none by spins, and wave-like tunnelling between branches, on forces from r²SCAN+U", "program": "The DFT code, phono3py 4.13 and FourPhonon 1.3, with our own scripts for the force constants", "known_error": "In our test of r²SCAN near 300 K on 44 crystals that are bonded in three dimensions, it lay typically 13% above single crystals' measured values and 50% above polycrystals', and one in ten was off by a factor of 2. None of those was a metal or a magnet, or held hydrogen."}, "notes": ["The conductivity is a mean over directions, for the perfect lattice as it is at 0 K, whether or not that survives to this temperature.", "The force constants were fitted to the forces in 50 randomly displaced supercells, with Born charges found by perturbation theory with PBEsol+U, on the crystal as relaxed in that, with a U of 2.8 eV on Cr.", "The strongest bonds set the cubic forces' share, which says little of a loosely held atom.", "The carriers' medians are weighted by the heat that each mode carries, and that of the free path needn't be the product of the other two. These medians follow whichever modes still carry the heat, so more scattering can raise them.", "Branches are counted from the lowest at each wavevector.", "The phonons' mesh has 189 wavevectors, and a listed mode's share of the heat is that of all its equivalent wavevectors together. The modes nearest Γ also stand for the longer waves that the mesh misses, so their shares, and those of the lowest frequencies, depend on the mesh.", "Tunnelling between branches is in the conductivity, and is left out of the shares of the heat and of the medians.", "The crystal is taken as perfectly ordered, and any mixing of its elements on one kind of site, as in a solid solution, would usually lower the conductivity, and greatly if their masses differ widely.", "An element's sites are numbered in the order in which the structure lists them.", "The heat capacity and the diffusivity too are the vibrations' alone.", "Wavevectors q are in the reciprocal axes of the conventional cell.", "The remaining notes are on the crystal's structure and ground state.", "In our tests on oxides, the gap in r²SCAN with a U missed measured ones by 0.5 eV on average, and was about as often too wide as too narrow.", "r²SCAN+U can choose the wrong magnetic order, or give one to a crystal that really has none."], "values": {"conductivity_W_per_m_K": 19, "conductivity_by_axis_W_per_m_K": {"a": 16, "b": 20, "c": 21}, "isotopically_pure_conductivity_W_per_m_K": 19, "conductivity_in_100_nm_grains_W_per_m_K": 12, "conductivity_by_axis_within_one_100_nm_grain_W_per_m_K": {"a": 9.7, "b": 13, "c": 12}, "frequency_below_which_heat_is_carried_in_100_nm_grains_cm-1": {"50%": 146, "90%": 291}, "percent_of_heat_by_the_lowest_three_branches_in_100_nm_grains": 57, "lattice_thermal_diffusivity_mm2_per_s": 4.8, "isochoric_heat_capacity_MJ_per_m3_K": 4.04, "heat_carriers": {"median_free_path_nm": 49, "median_speed_km_per_s": 5.0, "median_lifetime_ps": 8.5, "percent_of_heat_capacity_that_carries_half_the_heat": 0.8}, "frequency_below_which_heat_is_carried_cm-1": {"50%": 111, "90%": 245}, "percent_of_heat_by_frequency_cm-1": {"0 to 50": 6, "50 to 100": 35, "100 to 150": 28, "150 to 200": 15, "200 to 250": 7, "250 to 300": 4, "300 to 350": 2, "over 350": 4}, "percent_of_heat_by_branch": {"1": 28, "2": 24, "3": 19, "4": 6, "5": 6, "6": 1, "7 to 84": 16}, "modes_that_carry_the_most_heat": [{"branch": 1, "at": "q = (0, 1/7, 1/9)", "equivalent_wavevectors": 4, "frequency_cm-1": 59, "speed_km_per_s": 5.0, "lifetime_ps": 78, "percent_of_heat": 5.1}, {"branch": 3, "at": "q = (0, 0, 1/9)", "equivalent_wavevectors": 2, "frequency_cm-1": 77, "speed_km_per_s": 9.3, "lifetime_ps": 40, "percent_of_heat": 4.8}, {"branch": 2, "at": "q = (1/3, 0, 1/9)", "equivalent_wavevectors": 4, "frequency_cm-1": 74, "speed_km_per_s": 5.1, "lifetime_ps": 45, "percent_of_heat": 3.9}, {"branch": 2, "at": "q = (1/3, 1/7, 1/9)", "equivalent_wavevectors": 8, "frequency_cm-1": 85, "speed_km_per_s": 5.0, "lifetime_ps": 22, "percent_of_heat": 3.0}, {"branch": 3, "at": "q = (1/3, 0, 0)", "equivalent_wavevectors": 2, "frequency_cm-1": 101, "speed_km_per_s": 8.6, "lifetime_ps": 14, "percent_of_heat": 2.4}, {"branch": 3, "at": "q = (0, 1/7, 0)", "equivalent_wavevectors": 2, "frequency_cm-1": 74, "speed_km_per_s": 8.7, "lifetime_ps": 21, "percent_of_heat": 2.3}, {"branch": 1, "at": "q = (0, 1/7, 0)", "equivalent_wavevectors": 2, "frequency_cm-1": 42, "speed_km_per_s": 5.0, "lifetime_ps": 60, "percent_of_heat": 2.3}, {"branch": 1, "at": "q = (1/3, 1/7, 1/9)", "equivalent_wavevectors": 8, "frequency_cm-1": 81, "speed_km_per_s": 5.0, "lifetime_ps": 15, "percent_of_heat": 2.1}], "heat_capacity_weighted_anharmonic_linewidth_percent_of_frequency": 1.1, "cubic_forces_at_classical_thermal_displacements_percent_of_harmonic": 19, "four_phonon_percent_of_heat_carrying_phonons_scattering": 4, "tunnelling_percent_of_conductivity": 3}, "structure": {"cell": {"a": 9.821, "b": 5.668, "c": 4.559}, "sites": [["Be", "4c", 0.0927, 0.25, 0.4303], ["Cr", "4a", 0, 0, 0], ["Cr", "4c", 0.2689, 0.25, 0.9968], ["O", "4c", 0.0928, 0.25, 0.7751], ["O", "4c", 0.4392, 0.25, 0.2278], ["O", "8d", 0.1631, 0.0231, 0.2593]], "relaxed_in": "r²SCAN+U (U = 1 eV on Cr)", "starting_structure": "a calculated one from the Materials Project"}, "ground_state": {"method": "r²SCAN+U", "program": "dft", "energy_above_hull_meV_per_atom": 0, "magnetic_order": "antiferromagnetic"}, "notes_on_the_results": {"notes": ["The forces are those of the antiferromagnetic state that was calculated, at 0 K. Its spins then have less symmetry than the crystal, so the fit averages the force constants over their domains, and misses the harmonic forces by 0.7%. Heat that the spins carry is left out, and so is their scattering of phonons. That scattering would lower the lattice's part, above all where the spins are disordered. In our test at 300 K, MnF₂, MnO and MnTe, and NiO and Fe₂O₃ with a U, came out at 0.7 to 1.4 times their measured conductivities, but Cr₂O₃ at 3.4 times.", "The conductivity would be 4% higher without four-phonon scattering, and unchanged in the relaxation-time approximation.", "Our own correction for the longest sound waves, which phono3py's mesh samples poorly, gives 15% of the conductivity.", "The grains' walls are taken to scatter every phonon. The conductivity in grains includes 0.63 W/(m K) of tunnelling, which was calculated again with the walls' scattering added to the modes' widths. The values by axis within one grain include tunnelling.", "Tunnelling isn't calculated again for the mean values without four-phonon scattering and with one isotope of each element, but is held at 0.62 W/(m K).", "By the fitted force constants, the lowest optical mode at Γ is 149 cm⁻¹, moving the atoms mostly along b, with 62% of its kinetic energy on Cr (59% on Cr1) and 34% on O (15% on O2 and 10% on O1); and the lowest mode of the waves that double the cell, at q = (1/2, 0, 0), is 83 cm⁻¹, moving the atoms mostly along b, with 60% of its kinetic energy on Cr (32% on Cr1 and 28% on Cr2) and 35% on O (17% on O3). A mode can be low because its atoms are heavy, so these shares needn't show which atom is held most loosely.", "A separate calculation of its harmonic spectrum, by frozen waves, found no imaginary mode at its own wavevectors."]}, "run_times": {"this_property": ["Drawing of randomly displaced supercells: 3 s on 4 vCPUs (AMD EPYC).", "r²SCAN+U single point, 54 runs (spin-polarised): from 23 s (140 atoms, 2 k-points) to 75 s (140 atoms, 6 k-points) on 16 vCPUs, summing to 34 min.", "PBEsol+U single point (28 atoms, 40 k-points, spin-polarised): 28 s on 4 vCPUs (AMD EPYC).", "PBEsol+U single point (28 atoms, 150 k-points, spin-polarised): 28 s on 16 vCPUs (AMD EPYC).", "PBEsol+U relaxation (28 atoms, 40 k-points, spin-polarised, 5 steps): 17 s on 16 vCPUs (AMD EPYC).", "PBEsol+U single point with band energies, 2 runs (28 atoms, 150 k-points, spin-polarised): 30 s (bands at 26 k-points) and 58 s (bands at 108 k-points) on 16 vCPUs (AMD EPYC).", "PBEsol+U DFPT permittivity and Born charges with their ground state (28 atoms, 72 k-points, further k-points of its own for the field's response, spin-polarised): 70 s on 16 vCPUs (AMD EPYC).", "phono3py and FourPhonon, phonon Boltzmann transport with three-phonon scattering and randomly sampled four-phonon processes, after a fit of force constants to given forces (28 atoms, 189 three-phonon q-points): 5.0 min on 16 vCPUs (AMD EPYC).", "Together these used 11 vCPU-hours."]}}